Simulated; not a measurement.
{"formula": "Sr2In2O5", "space_group": "Ima2", "property": "surface energy and band edges", "of": {"face": "(1 0 1)", "terminations": ["In, with O at 0.52 Å beneath it as cut", "Sr, with O at 0.48 Å beneath it as cut"]}, "method": {"name": "r²SCAN on a slab", "program": "dft"}, "notes": ["The slab's two sides differ, so its energy and stress are their means, and any pair of numbers is in the order of the terminations.", "The slab is bare and stoichiometric. A learned potential (PET-OMat) chose its cut.", "The remaining notes are on the crystal's structure and ground state.", "The gap of an oxide of Zn, Cd, In or tetravalent Sn in r²SCAN is often half the real one."], "caution": "Some of these results are doubtful; see the notes after them.", "values": {"mean_surface_energy_J_per_m2": null, "ionisation_energy_eV": null, "electron_affinity_eV": null}, "structure": {"cell": {"a": 15.86, "b": 6.066, "c": 5.836}, "sites": [["Sr", "8c", 0.107, 0.0251, 0], ["In", "4a", 0, 0, 0.4864], ["In", "4b", 0.25, 0.5634, 0.028], ["O", "4b", 0.25, 0.6177, 0.3858], ["O", "8c", 0.0162, 0.7441, 0.2403], ["O", "8c", 0.1385, 0.0781, 0.4435]], "relaxed_in": "r²SCAN", "starting_structure": "a measured one from the Crystallography Open Database", "slab": {"atoms": 54, "thickness_A": 16.4, "surface_cell": {"a": 6.07, "b": 8.98, "gamma": 109.7}}}, "ground_state": {"method": "r²SCAN", "program": "dft", "energy_above_hull_meV_per_atom": 47, "magnetic_order": "none"}, "notes_on_the_results": {"notes": ["As cut, the slab has an electric field inside, from a polar cut or from charge that passes between its sides, and it wasn't relaxed. Another termination of this face needn't have one. Such a field tilts a slab's levels, and makes its energy depend on its thickness. So its figures are unreliable, and none is given as a value.", "The cut breaks 11.7 Sr–O (2.64 to 2.81 Å) and 7.8 In–O (2.11 to 2.26 Å) bonds per nm², besides 2.0 Sr–O (3.30 Å) contacts, for the two new faces together."], "on_the_method": {"known_error": "None applies, since it gives no value."}}, "run_times": {"this_property": ["The learned potential PET-OMat, screening and relaxations of candidate slabs, 4 runs (at most 128 atoms): from 1.8 min (1 face) to 5.6 min (12 faces) on 16 vCPUs, summing to 12 min.", "r²SCAN relaxation in a fixed cell, 6 runs (cell with vacuum): from 4.7 min (72 atoms, 6 k-points, 7 steps) to 26 min (108 atoms, 6 k-points, 7 steps) on 16 vCPUs (AMD EPYC), summing to 80 min.", "r²SCAN single point, 21 runs: from 28 s (36 atoms, 30 k-points) to 9.8 min (108 atoms, 8 k-points, cell with vacuum) on 16 vCPUs, summing to 54 min.", "r²SCAN single point, 3 runs (18 atoms): from 10 s (4×4×4 k-mesh) to 23 s (60 k-points) on 4 vCPUs (AMD EPYC), summing to 45 s.", "r²SCAN single point (108 atoms, 35 k-points, cell with vacuum): 10 min on 32 vCPUs (AMD EPYC).", "r²SCAN single point with band energies, 3 runs (108 atoms, cell with vacuum): from 18 min (8 k-points, bands at 18 k-points) to 23 min (12 k-points, bands at 17 k-points) on 16 vCPUs (AMD EPYC), summing to 61 min.", "r²SCAN single point with band energies, 2 runs (18 atoms, bands at 1 k-point): 10 s (32 k-points) and 13 s (64 k-points) on 4 vCPUs (AMD EPYC).", "HSE06 single point, 3 runs: from 1.9 min (18 atoms, 64 k-points) to 23 min (72 atoms, 3 k-points, cell with vacuum) on 16 vCPUs, summing to 45 min.", "HSE06 single point (72 atoms, 4 k-points, cell with vacuum): 32 min on 32 vCPUs (AMD EPYC).", "Together these used 90 vCPU-hours.", "These runs were for 6 cuts of its faces together."]}}